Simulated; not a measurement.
{"formula": "InUCl4", "space_group": "C2/c", "property": "refractive index and optical absorption", "method": {"name": "r²SCAN+U by independent particles, moved to HSE06's gap, without excitons, local fields, phonons or spin–orbit coupling", "program": "dft", "known_error": "We have no test on magnets, and in our tests on 54 other crystals with direct gaps over 1.2 eV, it missed the refractive index measured below the gap by 3% on average."}, "notes": ["In a magnet one shift for all transitions is crude, and those within an ion's own shell, which colour many such crystals, are missing. With uranium, spin–orbit coupling could lower the edge by anything from almost nothing to about 1.2 eV, and no value from this spectrum is corrected for that. If p, d or f levels of uranium form a band edge, spin–orbit coupling mixes them, which can brighten a weak or forbidden transition, though not one that parity forbids. r²SCAN+U misplaces the f levels of uranium, so the transitions from or to them are unreliable.", "Spin–orbit coupling, which is left out, splits a partly filled f shell, and may change the gap and this spectrum markedly.", "The onsets share the error of HSE06's gap. We have no test on such magnets, and in our tests on four magnetic dioxides of actinides HSE06 missed the measured gap by 0.3 eV on average.", "Coordinates of k are in the reciprocal axes of the conventional cell.", "The remaining notes are on the crystal's structure and ground state.", "The ground state's moments on uranium are the spins alone, without the orbital moments that spin–orbit coupling brings. The real moments on uranium, and their order, may be quite different, or they may vanish.", "In our tests on UO₂, CeO₂ and CeF₃, the gap in r²SCAN+U was about 1 to 3 eV too narrow (against the measured gaps in Chen and Kaltsoyannis, J. Phys. Chem. C 126, 11426, 2022; Lukens et al., Chemical Science, 2023; and Itoh et al., Journal of Luminescence, 2009).", "With spin–orbit coupling a gap in r²SCAN+U is usually too narrow, so it needn't be nearer the real one than the gap without.", "r²SCAN+U can choose the wrong magnetic order, or give one to a crystal that really has none."], "caution": "The crystal's structure or ground state is in some doubt; see the notes after the results.", "values": {"refractive_index_at_long_wavelengths": 1.89, "electronic_permittivity": 3.56, "refractive_index_at_589_nm": 1.97, "refractive_index_at_589_nm_by_polarisation": {"at 36° from c": 1.95, "along b": 1.96, "at 19° from a": 2.0}, "birefringence_at_long_wavelengths": 0.038, "birefringence_at_589_nm": 0.047, "abbe_number": 11, "onset_of_direct_absorption_at_1_per_μm_eV": 2.88, "onset_above_band_gap_eV": 0.06, "onset_of_direct_absorption_at_10_per_μm_eV": 3.05, "direct_absorption_at_589_nm_per_μm": 0, "efficiency_of_an_ideal_solar_cell_0.5_μm_thick_by_direct_absorption_percent": 5.8}, "structure": {"cell": {"a": 16.663, "b": 6.803, "c": 7.361, "beta": 107.56}, "sites": [["In", "4e", 0, 0.238, 0.25], ["U", "4c", 0.25, 0.25, 0], ["Cl", "8f", 0.0961, 0.0888, 0.9697], ["Cl", "8f", 0.1884, 0.416, 0.6369]], "relaxed_in": "r²SCAN+U (U = 1 eV on uranium)", "starting_structure": "a calculated one from the Alexandria database"}, "ground_state": {"method": "r²SCAN+U", "program": "dft", "energy_above_hull_meV_per_atom": 55, "magnetic_order": "ferromagnetic", "kind_of_order_is_decided_in_this_method": false}, "notes_on_the_results": {"notes": ["Every transition is moved up by 0.64 eV, which makes the least direct gap 2.88 eV, as in HSE06. The band gap in HSE06 is 2.82 eV, and without phonons nothing is absorbed between the two.", "The transition across r²SCAN+U's least direct gap, at the zone-boundary point k = (0.5, 0.5, −0.5), is weak: its Kane energy 2|p|²/m is 0.21 eV, as a mean over polarisations. That is summed over the 2 transitions within about 0.03 eV of the lowest. The first transition at that point whose mean Kane energy is 1 eV or more lies 2.27 eV higher.", "The polarisations' onsets lie close together: their spread, from where one reaches 1 per μm to where all do, is 0.04 eV.", "Up to 10 eV, the mean ε₂, smoothed by 0.1 eV, has peaks of 1.1 at 3.1 eV, 3.7 at 5.5 eV and 4.9 at 7.3 eV.", "Sunlight (AM1.5G) offers 3.0 mA/cm² above the band gap of 2.82 eV, of which a film 500 nm thick on a mirror, with no reflection at its front, absorbs 2.5 by direct transitions. With only the radiative loss of a perfect absorber with that gap, a film's efficiency would be 5.8%.", "The remaining notes are on the crystal's structure and ground state.", "The magnetic order is undecided, since the lowest states are too close to rank with confidence.", "The gap depends on the order: in r²SCAN+U and on the same k-points, another state, with opposed spins and no net moment, has a gap that is 0.07 eV wider."]}, "run_times": {"this_property": ["HSE06 single point with band energies, 2 runs (12 atoms, 16 k-points, bands at 3 k-points, spin-polarised): 3.4 to 6.2 min each on 16 vCPUs (Intel Xeon).", "PBEsol+U single point, 2 runs (12 atoms, 9 k-points, spin-polarised): 6 to 47 s each on 4 vCPUs (AMD EPYC).", "PBEsol+U search for the lowest filling of the orbitals (12 atoms, 9 k-points, spin-polarised, light settings): 51 s on 4 vCPUs (AMD EPYC).", "r²SCAN+U single point with independent-particle optics, 2 runs (12 atoms, 100 k-points, spin-polarised): 1.9 min (1 k-point for the optics, 48 empty bands) and 14 min (93 empty bands, k·p interpolation between the k-points) on 16 vCPUs (Intel Xeon).", "Together these used 6.9 vCPU-hours."]}}